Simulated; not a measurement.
{"material": "amorphous Zr₅₀Hf₃₀La₂₀ oxynitride with 15% N", "nominal_atomic_percent": {"Hf": 10.84, "La": 7.23, "N": 9.58, "O": 54.29, "Zr": 18.07}, "how_its_cells_were_made": "The learned potential PET-MAD-S 1.6 cooled 6 melts of about 100 atoms (starting temperature 4200 to 4500 K) at 93 to 98 K/ps, with its pressure corrected to DFT's, to 45% of their starting temperature, and then to 300 K in a few ps. VASP, in r²SCAN+rVV10 without spin, then relaxed each glass's atoms and volume at 0 K. Springs kept the hot anions from pairing. So fast a quench leaves more disorder than a real glass has, and the composition may really crystallise or unmix.", "cell": "Number 6 of 6. One cell's values scatter about the glass's.", "atoms_in_the_cell": {"Hf": 11, "La": 7, "N": 9, "O": 55, "Zr": 18}, "structure": {"method": "A learned potential's quench, last relaxed in r²SCAN+rVV10 by our DFT code.", "cubic_cell_side_angstrom": 10.914, "positions_angstrom": {"Hf": [[8.33, 4.88, 3.76], [7.39, 0.76, 0.16], [6.22, 6.44, 2.03], [3.33, 3.2, 5.76], [5.61, 4.22, 9.81], [0.41, 5.99, 8.96], [8.7, 1.31, 3.34], [3.6, 0.07, 1.04], [1.29, 8.48, 0.8], [10.54, 3.59, 1.6], [7.97, 5.67, 7.41]], "La": [[5.32, 8.4, 10.33], [5.61, 0.13, 3.98], [9.34, 2.83, 9.14], [8.83, 8.97, 9.25], [3.29, 8.16, 3.71], [10.75, 3.5, 5.74], [8.51, 0.34, 6.74]], "N": [[6.34, 4.65, 3.06], [6.86, 7.04, 6.26], [4.07, 1.78, 2.25], [3.85, 10.23, 7.96], [4.1, 7.0, 5.99], [1.61, 10.31, 1.8], [5.52, 10.9, 10.7], [9.32, 3.19, 3.4], [1.32, 7.29, 7.63]], "O": [[9.27, 1.91, 0.98], [7.79, 9.89, 3.61], [9.4, 8.79, 6.8], [4.18, 9.77, 5.37], [10.14, 0.89, 4.9], [3.6, 4.21, 4.01], [8.67, 10.08, 0.56], [9.79, 5.7, 4.91], [0.35, 2.61, 7.9], [1.21, 9.99, 7.33], [10.14, 7.2, 10.03], [0.45, 2.04, 10.43], [10.51, 7.87, 1.76], [3.09, 9.22, 10.75], [1.83, 7.11, 10.23], [4.83, 1.84, 5.54], [2.81, 1.81, 7.33], [7.34, 4.56, 5.6], [8.68, 2.62, 6.87], [9.9, 5.18, 7.74], [6.96, 1.29, 2.18], [0.8, 1.93, 2.19], [8.59, 0.58, 9.31], [10.01, 8.37, 4.28], [4.49, 9.76, 2.34], [4.32, 5.67, 9.45], [5.33, 7.19, 3.65], [1.6, 9.87, 4.85], [6.37, 1.35, 7.81], [2.91, 1.02, 10.17], [1.74, 4.15, 1.06], [2.06, 4.52, 6.61], [0.75, 4.46, 3.32], [7.39, 1.53, 4.92], [6.6, 2.64, 10.81], [1.99, 1.93, 4.62], [4.84, 4.35, 6.57], [10.03, 10.78, 2.53], [6.58, 9.04, 8.51], [7.89, 7.09, 3.35], [6.89, 5.21, 0.34], [6.8, 9.76, 5.9], [4.52, 6.84, 1.06], [10.05, 4.56, 10.61], [7.56, 7.72, 0.9], [7.83, 6.62, 9.13], [1.9, 4.69, 9.38], [1.96, 6.88, 1.98], [3.94, 7.83, 8.44], [0.38, 9.7, 10.25], [4.41, 4.15, 0.75], [6.98, 4.14, 8.27], [1.37, 7.16, 4.75], [9.47, 5.42, 2.02], [4.27, 2.94, 9.1]], "Zr": [[1.97, 2.61, 9.12], [8.72, 6.07, 0.09], [2.25, 8.95, 8.82], [8.06, 8.32, 5.15], [0.18, 6.45, 3.34], [2.52, 3.16, 2.69], [5.26, 8.68, 6.9], [6.5, 2.79, 6.44], [0.43, 8.46, 6.01], [5.71, 3.04, 1.83], [5.53, 5.79, 5.12], [2.96, 5.63, 0.3], [3.25, 6.02, 7.52], [2.79, 0.02, 6.39], [4.73, 0.9, 8.99], [10.87, 0.43, 0.6], [8.82, 8.87, 2.25], [0.82, 0.36, 3.63]]}}, "density": {"method": "The volume that VASP's r²SCAN+rVV10 gave after the learned potential's quench.", "known_error": "It was 4% from the measured density (root mean square) in 45 oxide glasses and dense films.", "g_per_cm3": 7.13}, "thermal_conductivity": {"method": "Calculated by the harmonic theory of Allen and Feldman, in r²SCAN+rVV10 without spin, by our plane-wave PAW DFT code. That relaxed the cell's atoms again at its volume, to 0.003 eV/Å, and found its force constants by perturbation theory, at 500 eV and Γ. They were interpolated to 4×4×4 wavevectors, with the long-ranged forces of the Born charges. A mode's diffusivity sums its couplings to the others by the heat flux, and we gave that sum's delta function a Gaussian's standard deviation of 1.1 meV, which is four spacings of the lower half of the modes. The modes have Bose–Einstein statistics, and the structure is frozen at every temperature. Anharmonicity, the long free paths of sound waves, any electrons' heat and a film's interfaces are left out.", "known_error": "It usually reads low, and it failed its check on films. For about 55 bulk oxide glasses at room temperature, it gave a median 0.8 of the measured value, and 0.65 to 1.1 for eight in ten. About a quarter of those were measured as diffusivities, which we multiplied by our own heat capacities. For 19 oxide and nitride films the median was 0.8 too, but that range was 0.5 to 1.6, and it predicted the changes between one laboratory's films no better than assuming none. In–Zn and In–Ga–Zn oxides read 0.45 to 0.75, and no oxide of Hf or Zr could be checked. Other temperatures are nearly unchecked, and the cold values can be much lower still, as Si₃N₄'s was at 100 K.", "at_300_k_w_per_m_k": 0.9, "along_x_y_and_z_at_300_k_w_per_m_k": [0.9, 0.893, 0.908], "by_temperature_w_per_m_k": {"100 K": 0.444, "150 K": 0.621, "200 K": 0.749, "250 K": 0.838, "300 K": 0.9, "400 K": 0.975, "500 K": 1.02, "600 K": 1.04}}, "dielectric_response": {"method": "Perturbation theory in r²SCAN+rVV10 by our DFT code, on a shifted 2×2×2 mesh, with the ions' part from the harmonic modes at Γ. One soft mode can dominate that part in a cell.", "known_error": "These weren't themselves checked against measurements. In 356 oxide cells both constants were a median 2% above those of a method in VASP, whose static constant erred by about 25% against measured oxides. That one was 1.6 to 1.8 times too high for five of nine films with much La or Zr, and only 0.4 to 0.6 of the four highest measured constants, those of Nb₂O₅, SrTa₂O₆, LaLuO₃ and a bismuth borate.", "electronic_dielectric_constant": 5.08, "static_dielectric_constant": 27.7, "mean_born_charges_e": {"Hf": 5.01, "La": 4.36, "N": -3.23, "O": -2.68, "Zr": 5.03}}, "run_times": ["r²SCAN+rVV10 relaxation, perturbation theory with a field and Allen–Feldman sums in our DFT code (100 atoms): 666 s on 16 vCPUs (AMD EPYC)."]}